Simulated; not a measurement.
{"material": "amorphous SiO₂/largely crystalline HfO₂ with an oxide layer of Po, at 3.6×10¹⁴ cations/cm²", "family": "thinner and thicker dipole layers between amorphous silica and largely crystalline hafnia", "design": {"dopant": "Po", "codopant": null, "share": 50, "cations": 4}, "added_cations_1e14_per_cm2": {"Po": 3.63}, "method": "Learned potentials made this structure. NEP89 quenched the two films, and PET-MAD relaxed them, and then, with every mass set to 25 u, melted the middle of the stack at 5000 K, held it at 3200 K for 4.5 ps, cooled it to 1400 K in 9 ps and then to 100 K, and relaxed it. r²SCAN at 500 eV (PAW, Γ point, dipole correction) then relaxed it for up to 12 steps, towards 0.12 eV/Å. Atoms tagged 0 stayed where the potentials put them, and those tagged 2 moved as one body. The undoped stacks' and crystalline oxides' values were calculated beforehand in the DFT code, with the same PAW files. A threshold shift is the vacuum step of a blank, which is the same stack with a layer of HfO₂, less this stack's. The blank's layer has as many cations as this one. What HSE06 adds to the blank is taken from a blank with eight. No cell was tested for whether bonds still join the silica to the hafnia.", "check_against_measurements": "At this dose the method failed its check. With La, Al and Y, mean shifts from the blank were 0.165 V off, where predicting no shift gives 0.166, though the three came out in the measured order. From the stack with no layer, which wasn't the check's zero, they were 0.05 V off. The measured values were interpolated or scaled from other doses, and the other elements and quantities are unchecked at this one. No measured shift was compared for Po.", "limits": "There is no silicon channel, gate metal or fixed charge, and the layer was put at the interface by hand. The potentials have no explicit long-range electrostatics. PET-MAD's energies favour large dipoles more than r²SCAN's do, so it probably exaggerates differences between layers. The slab's free faces can set its gap. The melt's height is fixed by an assumed volume for each oxide, which the added thickness mostly repeats.", "note": "This is one small glass. Its step scatters from glass to glass by 0.6 to 1.2 V, depending on the layer, so only the mean of many is a prediction. A state's shares are as the DFT code divides it among the atoms, and another division would give other shares.", "zero_of_the_shifts": "The blank only adds HfO₂ to HfO₂, which should shift nothing, yet its vacuum step lies 0.21 ± 0.05 V from that of the stack with no layer, for an unknown cause. So the zero of these shifts is unsure by about that much, and those from the blank were mostly more negative than the measured ones.", "threshold_shift_of_all_cells_V": {"mean": -0.795, "standard_error": 0.072, "cells": 125, "mean_from_the_stack_with_no_layer": -0.567}, "r2SCAN": {"vacuum_step_hafnia_less_silica_eV": -0.37, "slab_gap_eV": 2.683, "highest_filled_state_shares": {"O": 0.93, "Si": 0.0, "Hf": 0.06, "Po": 0.01}, "lowest_empty_state_shares": {"O": 0.49, "Si": 0.02, "Hf": 0.06, "Po": 0.44}, "threshold_shift_V": -0.901, "largest_force_left_eV_per_angstrom": 0.078, "dopants": {"Po": {"effective_coordination_number": 4.15, "oxygen_bond_angstrom": 2.115, "share_of_its_oxygens_on_Si": 0.22, "share_of_its_oxygens_on_Hf": 0.89}}, "Si_O_Si_bridges": 44, "oxygens_on_one_Si": 8, "O_O_bonds": 0}, "structure_from_the_learned_potentials": {"cell_angstrom": [10.5, 10.5, 28.0], "elements": "O Si O O O Si Si Si Si O O Si O O O O Si O O O O O O Si O Si O O O O O Si O O O O Si O O Si O O Si O Si Si O O O Si Si Si Si O Si Si O Si O O O Si Si O O O O O O O O O O Hf O O O Hf Hf Hf O O O Hf O O O O Hf Hf Hf Hf O Hf Hf O O O O O Hf Hf O O O Hf Hf Hf O O O O O O O Hf O O O O O O O Hf O O Hf Hf Hf O O Hf O O O O Hf O O O O O O Hf O O Po O O Po Po O O O Po O", "tags": "100111011111110000011000110101110111101010111000010100011101000001110001222211122121211111112122112221212221222211121112211212122111221122112212111111111111", "positions_angstrom": [[6.475, 8.616, 11.936], [4.524, 10.298, 5.778], [1.972, 4.996, 6.324], [3.128, 0.052, 9.64], [2.107, 5.297, 10.543], [2.216, 2.693, 12.996], [3.104, 3.962, 6.895], [9.31, 5.721, 11.739], [5.732, 9.82, 11.188], [0.601, 8.172, 10.618], [9.032, 4.128, 11.941], [1.268, 8.417, 12.109], [2.548, 1.888, 11.578], [9.078, 1.559, 11.876], [4.598, 0.019, 7.416], [3.506, 0.895, 5.115], [0.924, 6.164, 6.79], [7.426, 4.479, 6.172], [9.435, 8.549, 8.488], [0.277, 5.8, 12.422], [4.394, 10.38, 11.898], [1.912, 10.171, 6.72], [0.801, 6.593, 8.359], [9.848, 1.529, 6.123], [2.335, 7.158, 12.439], [9.489, 2.812, 12.83], [3.828, 8.836, 5.554], [7.652, 3.501, 16.572], [4.62, 3.964, 6.227], [3.109, 1.968, 14.11], [4.549, 6.373, 10.001], [10.315, 7.427, 9.386], [3.237, 8.404, 8.073], [3.288, 7.202, 17.204], [5.43, 6.076, 12.536], [2.47, 4.352, 12.951], [2.986, 0.356, 11.238], [7.57, 10.186, 7.372], [8.562, 2.717, 14.164], [2.565, 8.672, 6.598], [0.216, 8.567, 13.368], [9.697, 3.078, 6.529], [7.697, 3.814, 15.016], [5.399, 9.32, 9.658], [5.476, 5.5, 11.073], [2.15, 1.126, 5.998], [9.974, 0.565, 7.436], [9.91, 5.659, 6.406], [6.497, 2.114, 6.759], [3.552, 5.062, 9.839], [7.138, 0.727, 6.188], [8.036, 1.297, 10.676], [8.919, 4.444, 6.877], [8.658, 4.427, 8.496], [4.135, 9.626, 8.701], [7.349, 4.113, 9.385], [7.562, 2.616, 9.914], [1.842, 5.595, 12.109], [6.092, 4.233, 8.374], [1.922, 9.874, 11.965], [2.488, 2.455, 6.894], [8.942, 10.105, 8.254], [6.124, 3.7, 6.83], [1.508, 7.546, 6.116], [8.492, 1.073, 5.343], [6.997, 5.17, 10.563], [8.773, 0.222, 9.725], [9.408, 6.351, 10.226], [3.309, 4.565, 8.36], [6.03, 0.002, 5.242], [0.724, 1.404, 5.266], [4.532, 4.15, 10.808], [3.646, 2.707, 21.067], [5.396, 3.824, 21.348], [0.149, 5.234, 20.866], [5.389, 5.195, 22.817], [1.967, 9.221, 19.176], [7.343, 10.171, 18.799], [5.409, 7.666, 17.184], [7.149, 1.241, 22.458], [7.146, 10.484, 20.876], [0.732, 7.976, 16.418], [1.895, 10.445, 22.83], [7.284, 2.941, 18.428], [7.143, 7.958, 21.059], [5.415, 9.569, 19.232], [8.432, 5.275, 14.682], [2.078, 1.331, 18.83], [0.472, 9.785, 15.426], [3.592, 10.389, 18.618], [0.0, 4.852, 18.624], [10.483, 0.984, 18.88], [3.634, 5.235, 20.866], [6.424, 6.204, 14.229], [8.899, 3.823, 21.351], [8.892, 5.198, 22.818], [1.66, 0.726, 15.829], [8.523, 1.363, 19.158], [8.901, 10.445, 22.828], [5.396, 10.446, 22.831], [5.393, 9.076, 21.358], [3.328, 5.725, 18.748], [3.643, 10.483, 20.874], [8.769, 4.048, 19.26], [0.148, 2.708, 21.069], [3.639, 6.486, 22.452], [1.896, 3.825, 21.355], [7.213, 10.303, 15.675], [0.148, 10.485, 20.87], [0.142, 7.959, 21.062], [5.4, 2.388, 22.878], [1.888, 7.638, 22.881], [6.267, 4.216, 14.388], [4.786, 7.093, 15.157], [5.609, 3.506, 19.202], [3.647, 1.238, 22.458], [6.729, 0.592, 11.257], [0.082, 2.733, 17.959], [10.373, 10.115, 17.406], [1.899, 2.388, 22.885], [5.394, 7.635, 22.88], [9.054, 10.258, 14.783], [3.94, 1.425, 17.124], [7.141, 6.488, 22.447], [1.407, 6.509, 18.838], [7.139, 5.234, 20.862], [3.697, 0.37, 15.335], [8.894, 9.076, 21.354], [0.148, 1.237, 22.458], [6.869, 6.379, 16.389], [5.102, 6.671, 18.793], [0.308, 8.198, 18.467], [7.15, 2.709, 21.064], [8.889, 7.638, 22.879], [5.61, 0.223, 14.709], [9.365, 6.7, 18.336], [1.892, 9.076, 21.355], [3.642, 7.959, 21.068], [3.506, 4.529, 17.174], [1.932, 4.039, 19.162], [1.893, 5.196, 22.828], [8.897, 2.388, 22.885], [9.051, 9.178, 19.29], [0.142, 6.49, 22.452], [2.561, 9.079, 14.808], [4.257, 9.497, 16.91], [2.287, 2.815, 17.284], [0.564, 2.661, 13.178], [8.294, 6.711, 12.576], [2.666, 7.086, 15.316], [8.397, 8.81, 12.839], [7.379, 8.253, 14.486], [6.96, 0.994, 17.294], [7.119, 8.921, 17.142], [9.018, 6.598, 16.239], [10.347, 5.087, 16.612]]}, "structure_after_r2SCAN": {"cell_angstrom": [10.5, 10.5, 28.0], "elements": "O Si O O O Si Si Si Si O O Si O O O O Si O O O O O O Si O Si O O O O O Si O O O O Si O O Si O O Si O Si Si O O O Si Si Si Si O Si Si O Si O O O Si Si O O O O O O O O O O Hf O O O Hf Hf Hf O O O Hf O O O O Hf Hf Hf Hf O Hf Hf O O O O O Hf Hf O O O Hf Hf Hf O O O O O O O Hf O O O O O O O Hf O O Hf Hf Hf O O Hf O O O O Hf O O O O O O Hf O O Po O O Po Po O O O Po O", "tags": "100111011111110000011000110101110111101010111000010100011101000001110001222211122121211111112122112221212221222211121112211212122111221122112212111111111111", "positions_angstrom": [[6.511, 8.651, 11.905], [4.524, 10.298, 5.778], [1.972, 4.996, 6.324], [3.123, 0.061, 9.622], [2.131, 5.34, 10.517], [2.263, 2.736, 12.959], [3.104, 3.962, 6.895], [9.358, 5.732, 11.696], [5.736, 9.846, 11.183], [0.608, 8.188, 10.601], [9.088, 4.138, 11.873], [1.283, 8.439, 12.089], [2.576, 1.918, 11.545], [9.116, 1.572, 11.834], [4.598, 0.019, 7.416], [3.506, 0.895, 5.115], [0.924, 6.164, 6.79], [7.426, 4.479, 6.172], [9.435, 8.549, 8.488], [0.314, 5.827, 12.394], [4.386, 10.385, 11.886], [1.912, 10.171, 6.72], [0.801, 6.593, 8.359], [9.848, 1.529, 6.123], [2.363, 7.197, 12.413], [9.534, 2.83, 12.774], [3.828, 8.836, 5.554], [7.733, 3.52, 16.5], [4.62, 3.964, 6.227], [3.164, 2.038, 14.078], [4.583, 6.385, 9.966], [10.327, 7.44, 9.371], [3.237, 8.404, 8.073], [3.357, 7.246, 17.212], [5.461, 6.131, 12.514], [2.502, 4.397, 12.922], [2.989, 0.379, 11.216], [7.57, 10.186, 7.372], [8.592, 2.748, 14.093], [2.565, 8.672, 6.598], [0.217, 8.564, 13.326], [9.697, 3.078, 6.529], [7.728, 3.841, 14.949], [5.402, 9.342, 9.655], [5.495, 5.524, 11.063], [2.15, 1.126, 5.998], [9.974, 0.565, 7.436], [9.91, 5.659, 6.406], [6.497, 2.114, 6.759], [3.575, 5.084, 9.826], [7.138, 0.727, 6.188], [8.038, 1.307, 10.666], [8.919, 4.444, 6.877], [8.658, 4.427, 8.496], [4.135, 9.626, 8.701], [7.35, 4.113, 9.379], [7.555, 2.613, 9.894], [1.879, 5.639, 12.082], [6.092, 4.233, 8.374], [1.911, 9.912, 11.942], [2.488, 2.455, 6.894], [8.942, 10.105, 8.254], [6.124, 3.7, 6.83], [1.508, 7.546, 6.116], [8.492, 1.073, 5.343], [7.01, 5.17, 10.558], [8.75, 0.21, 9.723], [9.435, 6.345, 10.183], [3.309, 4.565, 8.36], [6.03, 0.002, 5.242], [0.724, 1.404, 5.266], [4.537, 4.18, 10.816], [3.752, 2.615, 20.942], [5.502, 3.732, 21.223], [0.256, 5.142, 20.741], [5.496, 5.103, 22.692], [2.075, 9.164, 19.054], [7.461, 10.12, 18.697], [5.489, 7.696, 17.218], [7.255, 1.149, 22.333], [7.253, 10.392, 20.751], [0.778, 7.936, 16.332], [2.001, 10.353, 22.705], [7.362, 2.888, 18.334], [7.25, 7.866, 20.934], [5.517, 9.41, 19.056], [8.442, 5.303, 14.606], [2.172, 1.292, 18.712], [0.522, 9.777, 15.361], [3.669, 10.37, 18.528], [0.093, 4.778, 18.503], [10.595, 0.976, 18.802], [3.741, 5.143, 20.742], [6.415, 6.218, 14.238], [9.006, 3.731, 21.226], [8.999, 5.105, 22.693], [1.707, 0.734, 15.696], [8.631, 1.303, 19.053], [9.008, 10.353, 22.703], [5.503, 10.354, 22.706], [5.5, 8.984, 21.233], [3.413, 5.652, 18.634], [3.75, 10.391, 20.749], [8.872, 3.981, 19.139], [0.255, 2.616, 20.944], [3.746, 6.394, 22.327], [2.003, 3.733, 21.23], [7.272, 10.305, 15.586], [0.254, 10.393, 20.745], [0.249, 7.867, 20.937], [5.506, 2.296, 22.752], [1.995, 7.546, 22.756], [6.271, 4.224, 14.366], [4.826, 7.14, 15.146], [5.664, 3.407, 19.073], [3.754, 1.146, 22.333], [6.729, 0.622, 11.267], [0.182, 2.697, 17.821], [10.48, 10.096, 17.335], [2.005, 2.295, 22.76], [5.501, 7.543, 22.755], [9.108, 10.273, 14.716], [4.004, 1.416, 16.998], [7.248, 6.396, 22.322], [1.486, 6.437, 18.734], [7.245, 5.142, 20.737], [3.764, 0.346, 15.242], [9.001, 8.984, 21.229], [0.255, 1.144, 22.333], [6.917, 6.38, 16.378], [5.201, 6.562, 18.722], [0.402, 8.133, 18.393], [7.257, 2.617, 20.939], [8.996, 7.546, 22.754], [5.67, 0.188, 14.598], [9.444, 6.643, 18.266], [1.999, 8.984, 21.23], [3.748, 7.866, 20.943], [3.462, 4.583, 16.964], [2.043, 3.962, 19.036], [1.999, 5.104, 22.703], [9.004, 2.296, 22.76], [9.133, 9.098, 19.164], [0.249, 6.398, 22.326], [2.607, 9.046, 14.748], [4.304, 9.504, 16.8], [2.354, 2.776, 17.125], [0.606, 2.691, 13.128], [8.348, 6.736, 12.497], [2.742, 7.093, 15.343], [8.409, 8.792, 12.776], [7.454, 8.234, 14.425], [7.025, 0.977, 17.21], [7.241, 8.909, 17.025], [9.053, 6.569, 16.202], [10.415, 5.073, 16.486]]}, "run_times": ["melt and quench of 2 cells with the learned potential PET-MAD, 64 runs (156 atoms): 1,996 to 5,693 s each on 4 vCPUs (AMD EPYC, Intel Xeon).", "r²SCAN relaxation, 128 runs (156 atoms): 351 to 2,498 s each on 16 vCPUs (AMD EPYC, Intel Xeon).", "HSE06 single point, 4 runs (156 atoms): 860 to 1,402 s each on 16 vCPUs (AMD EPYC, Intel Xeon)."]}